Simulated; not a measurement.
{"series": "Ions by the loss of Cl from PF₃₋ₙClₙ, in the gas", "what_changes": "the number of F ligands that Cl replaces, n", "about": "These values are gathered from the members' own records, and the series may have further members that aren't given here. A pair of members is compared in the methods that have both. The methods disagree on it if two put it in opposite orders, each by more than any stated margin, and it's otherwise too close to tell if one is within that margin. Signs are counted likewise. A percentage is null where the mean size is within the margin. Agreement between methods doesn't show that they're right.", "quantities": [{"quantity": "the threshold at 0 K of dissociative attachment, with the electron on what is lost, in eV", "methods_and_checks": ["A threshold is the least energy that an electron has to bring for the parts at rest, with no barrier or resonance calculated, and a negative one means that the step gives out energy. Single points in PySCF, in a triple-zeta basis with diffuse functions (quadruple zeta for CCSD(T)), on ωB97X-D3(BJ) structures, with a shared spin–orbit shift and, unless the value is vertical, zero-point energy. A member may never have been made. Each ion has the lowest form that any start reached. Other isomers weren't searched for, and may lie lower. Thresholds of attachment aren't checked against measurements."], "members": [{"member": "e⁻ + PF2Cl → PF2 + Cl⁻", "ωB97M-V": 0.16, "PBE0-D3(BJ)": 0.13, "r²SCAN-D4": 0.11, "B2GP-PLYP-D3(BJ)": 0.07, "CCSD(T)": 0.14}, {"member": "e⁻ + PFCl2 → PFCl + Cl⁻", "ωB97M-V": -0.06, "PBE0-D3(BJ)": -0.08, "r²SCAN-D4": -0.12, "B2GP-PLYP-D3(BJ)": -0.13, "CCSD(T)": -0.09}, {"member": "e⁻ + PCl3 → PCl2 + Cl⁻", "ωB97M-V": -0.27, "PBE0-D3(BJ)": -0.28, "r²SCAN-D4": -0.34, "B2GP-PLYP-D3(BJ)": -0.33, "CCSD(T)": -0.3}], "agreement": {"margin": 0.05, "all methods": {"on_each_member's_sign": {"agree": 3, "disagree": 0}, "on_each_pair's_order": {"agree": 3, "disagree": 0}}, "PBE0-D3(BJ) against ωB97M-V": {"on_each_member's_sign": {"agree": 3, "disagree": 0}, "on_each_pair's_order": {"agree": 3, "disagree": 0}, "mean_difference": -0.02, "mean_absolute_difference_as_percent_of_the_mean_size": 12.2, "mean_absolute_difference_in_changes_between_members_as_percent_of_their_mean_size": 4.7}, "r²SCAN-D4 against ωB97M-V": {"on_each_member's_sign": {"agree": 3, "disagree": 0}, "on_each_pair's_order": {"agree": 3, "disagree": 0}, "mean_difference": -0.06, "mean_absolute_difference_as_percent_of_the_mean_size": 36.7, "mean_absolute_difference_in_changes_between_members_as_percent_of_their_mean_size": 4.7}, "B2GP-PLYP-D3(BJ) against ωB97M-V": {"on_each_member's_sign": {"agree": 3, "disagree": 0}, "on_each_pair's_order": {"agree": 3, "disagree": 0}, "mean_difference": -0.0733, "mean_absolute_difference_as_percent_of_the_mean_size": 44.9, "mean_absolute_difference_in_changes_between_members_as_percent_of_their_mean_size": 7.0}, "CCSD(T) against ωB97M-V": {"on_each_member's_sign": {"agree": 3, "disagree": 0}, "on_each_pair's_order": {"agree": 3, "disagree": 0}, "mean_difference": -0.0267, "mean_absolute_difference_as_percent_of_the_mean_size": 16.3, "mean_absolute_difference_in_changes_between_members_as_percent_of_their_mean_size": 2.3}}}, {"quantity": "the threshold at 0 K of dissociative ionisation, in eV", "methods_and_checks": ["A threshold is the least energy that an electron has to bring for the parts at rest, with no barrier or resonance calculated, and a negative one means that the step gives out energy. Single points in PySCF, in a triple-zeta basis with diffuse functions (quadruple zeta for CCSD(T)), on ωB97X-D3(BJ) structures, with a shared spin–orbit shift and, unless the value is vertical, zero-point energy. A member may never have been made. Each ion has the lowest form that any start reached. Other isomers weren't searched for, and may lie lower. The check that follows covers only the members that are marked as within it. On 16 measured thresholds of dissociative ionisation (of halomethanes, three hydrides and three carbonyls), ωB97M-V is off by a mean of 0.25 eV (2.1%), which passes the limit of 3% that was set beforehand, as do its trends."], "members": [{"member": "e⁻ + PF2Cl → PF2⁺ + Cl + 2 e⁻", "ωB97M-V": 12.48, "PBE0-D3(BJ)": 12.67, "r²SCAN-D4": 12.71, "B2GP-PLYP-D3(BJ)": 12.45, "CCSD(T)": 12.48}, {"member": "e⁻ + PFCl2 → PFCl⁺ + Cl + 2 e⁻", "ωB97M-V": 12.11, "PBE0-D3(BJ)": 12.27, "r²SCAN-D4": 12.28, "B2GP-PLYP-D3(BJ)": 12.09, "CCSD(T)": 12.11}, {"member": "e⁻ + PCl3 → PCl2⁺ + Cl + 2 e⁻", "ωB97M-V": 11.82, "PBE0-D3(BJ)": 11.94, "r²SCAN-D4": 11.92, "B2GP-PLYP-D3(BJ)": 11.78, "CCSD(T)": 11.81}], "agreement": {"margin": 0.05, "all methods": {"on_each_member's_sign": {"agree": 3, "disagree": 0}, "on_each_pair's_order": {"agree": 3, "disagree": 0}}, "PBE0-D3(BJ) against ωB97M-V": {"on_each_member's_sign": {"agree": 3, "disagree": 0}, "on_each_pair's_order": {"agree": 3, "disagree": 0}, "mean_difference": 0.157, "mean_absolute_difference_as_percent_of_the_mean_size": 1.3, "mean_absolute_difference_in_changes_between_members_as_percent_of_their_mean_size": 10.6}, "r²SCAN-D4 against ωB97M-V": {"on_each_member's_sign": {"agree": 3, "disagree": 0}, "on_each_pair's_order": {"agree": 3, "disagree": 0}, "mean_difference": 0.167, "mean_absolute_difference_as_percent_of_the_mean_size": 1.4, "mean_absolute_difference_in_changes_between_members_as_percent_of_their_mean_size": 19.7}, "B2GP-PLYP-D3(BJ) against ωB97M-V": {"on_each_member's_sign": {"agree": 3, "disagree": 0}, "on_each_pair's_order": {"agree": 3, "disagree": 0}, "mean_difference": -0.03, "mean_absolute_difference_as_percent_of_the_mean_size": 0.2, "mean_absolute_difference_in_changes_between_members_as_percent_of_their_mean_size": 3.0}, "CCSD(T) against ωB97M-V": {"on_each_member's_sign": {"agree": 3, "disagree": 0}, "on_each_pair's_order": {"agree": 3, "disagree": 0}, "mean_difference": -0.00333, "mean_absolute_difference_as_percent_of_the_mean_size": 0.0, "mean_absolute_difference_in_changes_between_members_as_percent_of_their_mean_size": 1.5}}}, {"quantity": "the threshold at 0 K of dissociative attachment, with the electron on what remains, in eV", "methods_and_checks": ["A threshold is the least energy that an electron has to bring for the parts at rest, with no barrier or resonance calculated, and a negative one means that the step gives out energy. Single points in PySCF, in a triple-zeta basis with diffuse functions (quadruple zeta for CCSD(T)), on ωB97X-D3(BJ) structures, with a shared spin–orbit shift and, unless the value is vertical, zero-point energy. A member may never have been made. Each ion has the lowest form that any start reached. Other isomers weren't searched for, and may lie lower. Thresholds of attachment aren't checked against measurements."], "members": [{"member": "e⁻ + PF2Cl → PF2⁻ + Cl", "ωB97M-V": 2.98, "PBE0-D3(BJ)": 3.02, "r²SCAN-D4": 3.1, "B2GP-PLYP-D3(BJ)": 2.93, "CCSD(T)": 2.92}, {"member": "e⁻ + PFCl2 → PFCl⁻ + Cl", "ωB97M-V": 2.31, "PBE0-D3(BJ)": 2.36, "r²SCAN-D4": 2.43, "B2GP-PLYP-D3(BJ)": 2.26, "CCSD(T)": 2.22}, {"member": "e⁻ + PCl3 → PCl2⁻ + Cl", "ωB97M-V": 1.7, "PBE0-D3(BJ)": 1.76, "r²SCAN-D4": 1.81, "B2GP-PLYP-D3(BJ)": 1.65, "CCSD(T)": 1.59}], "agreement": {"margin": 0.05, "all methods": {"on_each_member's_sign": {"agree": 3, "disagree": 0}, "on_each_pair's_order": {"agree": 3, "disagree": 0}}, "PBE0-D3(BJ) against ωB97M-V": {"on_each_member's_sign": {"agree": 3, "disagree": 0}, "on_each_pair's_order": {"agree": 3, "disagree": 0}, "mean_difference": 0.05, "mean_absolute_difference_as_percent_of_the_mean_size": 2.1, "mean_absolute_difference_in_changes_between_members_as_percent_of_their_mean_size": 1.6}, "r²SCAN-D4 against ωB97M-V": {"on_each_member's_sign": {"agree": 3, "disagree": 0}, "on_each_pair's_order": {"agree": 3, "disagree": 0}, "mean_difference": 0.117, "mean_absolute_difference_as_percent_of_the_mean_size": 5.0, "mean_absolute_difference_in_changes_between_members_as_percent_of_their_mean_size": 0.8}, "B2GP-PLYP-D3(BJ) against ωB97M-V": {"on_each_member's_sign": {"agree": 3, "disagree": 0}, "on_each_pair's_order": {"agree": 3, "disagree": 0}, "mean_difference": -0.05, "mean_absolute_difference_as_percent_of_the_mean_size": 2.1, "mean_absolute_difference_in_changes_between_members_as_percent_of_their_mean_size": 0.0}, "CCSD(T) against ωB97M-V": {"on_each_member's_sign": {"agree": 3, "disagree": 0}, "on_each_pair's_order": {"agree": 3, "disagree": 0}, "mean_difference": -0.0867, "mean_absolute_difference_as_percent_of_the_mean_size": 3.7, "mean_absolute_difference_in_changes_between_members_as_percent_of_their_mean_size": 3.9}}}]}